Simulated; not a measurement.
{"formula": "Pr2(CO3)3", "space_group": "I2_13", "property": "relaxed structure and formation energy", "method": {"name": "r²SCAN", "program": "our DFT code", "known_error": "On compounds of trivalent lanthanides with 4f in the core in our tests, it missed measured volumes by 1.5% and five formation enthalpies by 0.1 eV per atom on average. Its competing phases and elements may have used any of our builds. Put on one zero, their energies agreed within 0.13 meV per atom in nine of ten, but about one magnetic run in fifty ended in another state."}, "notes": ["A learned potential took the relaxation's first steps, and DFT finished it. No distortion of lower symmetry was looked for, except any that an order of spins or orbitals brings, so the crystal may be unstable against one.", "The hull is built from a list of measured and predicted phases of these elements, in the same method. Most of those were relaxed by a learned potential and then loosely by DFT, which in a few left the potential's cell as it was.", "A label such as O1 counts that element's sites, in the structure's order.", "The formation energy is relative to double hcp Pr, graphite and O₂ molecules.", "Our list of phases has no other structure of this formula, so none was compared.", "Pr is calculated as trivalent, with its 4f electrons held in the core, so their moment and levels are left out. Its PAW file is pslibrary's, regenerated with an added f projector that was set by agreement with VASP.", "Holding 4f in the core leaves false steps in formation energy from one lanthanide to the next. In our tests against measurement, and relative to La₂O₃, the sesquioxides in plain r²SCAN are bound too weakly by 0.4 eV for each Pr, 0.25 for Nd and 0.1 for Sm, and too strongly by up to 0.1 for Tb to Er and 0.2 for Tm. Gd's and Lu's, with 4f in the valence, are 0.15 and 0.2 too weak on that scale. The steps are smaller in alloys. The energy above the hull mostly cancels these steps. A frozen 4f shell overstates the lanthanides' contraction. In our r²SCAN tests against measured cells, insulators' volumes were typically 2% too large with Pr or Nd and 1 to 2% too small with Dy to Tm, against 0.5% too large with Y, La or Lu. Pr's filled 4f level can really lie above the anions' bands, and narrow the gap greatly. Pr₂O₃'s measured optical gap is 3.9 eV (quoted by Boust et al., arXiv:2110.00400), while in our test HSE06 gave 5.3 with Pr's 4f shell frozen.", "The gap in r²SCAN is usually too narrow, unless a real 4f level lies inside it."], "structure": {"cell": {"a": 9.459}, "sites": [["Pr", "8a", 0.0257, 0.0257, 0.0257], ["C", "12b", 0.3316, 0, 0.25], ["O", "12b", 0.468, 0, 0.25], ["O", "24c", 0.0067, 0.3681, 0.2664]], "relaxed_in": "r²SCAN", "before_relaxation": {"source": "a guess, made by putting other elements into another crystal's structure, and relaxing or resizing it with learned potentials", "space_group": "I2_13", "cell": {"a": 9.455}, "sites": [["Pr", "8a", 0.0268, 0.0268, 0.0268], ["C", "12b", 0.3322, 0, 0.25], ["O", "12b", 0.4687, 0, 0.25], ["O", "24c", 0.0054, 0.3687, 0.2666]]}}, "values": {"formation_energy_eV_per_atom": -2.412, "energy_above_hull_meV_per_atom": 0, "band_gap_eV": 6.13, "gap_is_direct": false, "least_direct_gap_eV": 6.18, "density_g_per_cm3": 3.63, "volume_Å3_per_atom": 15.11, "magnetic_order_without_4f_moments": "none", "dimensions_of_bonding": 3, "is_polar": false, "nearest_neighbours_Å": {"C–O": 1.28, "Pr–O": 2.49}, "neighbours": {"Pr": "9 O (3 at 2.49, 3 at 2.51 and 3 at 2.62 Å)", "C": "3 O (2 at 1.28 and 1 at 1.29 Å)", "O1": "1 C at 1.29 Å and 2 Pr at 2.62 Å", "O2": "1 C at 1.28 Å and 2 Pr at 2.49 and 2.51 Å"}, "lowest_mixture_of_other_formulas": [{"formula": "Pr2O2(CO3)", "space_group": "Cmcm", "share_of_atoms": 0.571, "formation_energy_eV_per_atom": -2.943, "structure_is_by_analogy": true}, {"formula": "CO2", "space_group": "Pa-3", "share_of_atoms": 0.429, "formation_energy_eV_per_atom": -1.365, "structure_is_from": "the Materials Project"}], "energy_above_that_mixture_meV_per_atom": -145}, "measured": ["Measured on Pr2(CO3)3 (phase not stated): formation enthalpy -768 kcal/mol (single crystal, 298 K).", "Measured on Pr2(CO3)3 (phase not stated): formation enthalpy -2.38 eV/atom (single crystal, 298 K)."], "notes_on_the_results": {"notes": ["Through its 9 O, Pr shares edges with 3 Pr and 3 C, and corners with 3 Pr and 3 C. Through its 3 O, C shares edges with 2 Pr, and corners with 2 Pr.", "The relaxed crystal is itself among the listed phases, one built by analogy.", "No moments survive from a start with parallel spins.", "The band gap is indirect, from H to a point near k = (0.2, 0.07, 0.13). The least direct gap lies at a point near k = (0.2, 0, 0.07). Here k is in the reciprocal axes of the conventional cell."]}, "run_times": {"relaxation_and_ground_state": ["The learned potential PET-OMat, first guess at the structure, which DFT may not use (28 atoms): 9 s on 4 vCPUs (AMD EPYC).", "Our DFT code, r²SCAN single point, 2 runs (28 atoms): 15 s (3×3×3 k-mesh, spin-polarised) and 16 s (5×5×5 k-mesh) on 4 vCPUs (Intel Xeon).", "Our DFT code, r²SCAN relaxation (28 atoms, 3×3×3 k-mesh, 5 steps): 10 s on 16 vCPUs (Intel Xeon).", "Our DFT code, r²SCAN single point with band energies, 3 runs (28 atoms, 3×3×3 k-mesh): from 11 s (bands at 25 k-points) to 20 s (bands at 27 k-points) on 16 vCPUs (Intel Xeon), summing to 43 s.", "Together these used 17 vCPU-minutes."]}}